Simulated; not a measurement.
{"formula": "LaCuMgS3", "space_group": "P2_1/m", "property": "surface energy and band edges", "of": {"face": "(0 0 1)", "termination": "S, with MgS at 0.16 Å beneath it as cut"}, "method": {"name": "r²SCAN on a slab, with HSE06 for the band edges that are marked so", "program": "dft", "known_error": "In our tests on ten faces, ionisation energies were on average 0.4 eV off in HSE06 and 0.8 in r²SCAN, and up to 1.1 and 1.7 too low (MgO), and seven faces' affinities 0.3 and 0.4 eV off on average, and up to 0.9 and 1.2; the surface energy is untested."}, "notes": ["The cut breaks 6.7 La–S (3.07 Å) and 6.7 Mg–S (2.54 Å) bonds per nm², for the two new faces together.", "The slab is bare and stoichiometric. A learned potential (PET-OMat) chose its cut and starting positions, from which r²SCAN relaxed it, with its middle held. A reconstruction may have been missed.", "The remaining notes are on the crystal's structure and ground state.", "r²SCAN puts Cu's and Ag's filled d levels too high, so such a compound's gap is typically 0.6 to 1.1 eV too narrow, and can close."], "structure": {"cell": {"a": 7.75, "b": 3.856, "c": 8.383, "beta": 103.92}, "sites": [["La", "2e", 0.1933, 0.25, 0.2411], ["Cu", "2e", 0.0847, 0.25, 0.585], ["Mg", "2e", 0.662, 0.25, 0.1538], ["S", "2e", 0.1021, 0.25, 0.8639], ["S", "2e", 0.5645, 0.25, 0.8417], ["S", "2e", 0.7679, 0.25, 0.4789]], "relaxed_in": "r²SCAN", "starting_structure": "a calculated one from the Alexandria database", "slab": {"atoms": 36, "thickness_A": 24.4, "surface_cell": {"a": 3.86, "b": 7.75, "gamma": 90.0}}}, "values": {"surface_energy_J_per_m2": 0.48, "ionisation_energy_eV": 5.09, "electron_affinity_eV": 3.98, "ionisation_energy_hse06_eV": 5.65, "electron_affinity_hse06_eV": 3.9, "gap_at_face_eV": 1.1, "tensile_surface_stress_averaged_over_directions_N_per_m": 2.2, "outer_atoms_move_out_from_slab_middle_A": {"S": 0.06}}, "ground_state": {"method": "r²SCAN", "program": "dft", "energy_above_hull_meV_per_atom": 38, "magnetic_order": "none"}, "run_times": {"this_property": ["The learned potential PET-OMat, first guess at the structure, which DFT may not use (12 atoms): 8 s on 4 vCPUs (AMD EPYC).", "The learned potential PET-OMat, screening and relaxations of candidate slabs, 3 runs (at most 128 atoms): from 46 s (1 face) to 4.0 min (13 faces) on 16 vCPUs (AMD EPYC), summing to 5.9 min.", "r²SCAN relaxation in a fixed cell, 6 runs (cell with vacuum): from 11 s (24 atoms, 15 k-points, 4 steps) to 64 s (60 atoms, 12 k-points, 7 steps) on 16 vCPUs (Intel Xeon), summing to 3.5 min.", "r²SCAN single point, 7 runs: from 13 s (12 atoms, 54 k-points) to 36 s (24 atoms, 18 k-points, cell with vacuum) on 4 vCPUs (Intel Xeon), summing to 3.0 min.", "r²SCAN single point, 5 runs (cell with vacuum): from 15 s (36 atoms, 10 k-points) to 59 s (60 atoms, 24 k-points) on 16 vCPUs (Intel Xeon), summing to 2.4 min.", "r²SCAN single point with band energies, 3 runs (cell with vacuum): from 38 s (36 atoms, 18 k-points, bands at 26 k-points) to 1.8 min (60 atoms, 24 k-points, bands at 21 k-points) on 16 vCPUs (Intel Xeon), summing to 3.1 min.", "r²SCAN single point with band energies, 2 runs (12 atoms, bands at 1 k-point): 9 s (36 k-points) and 11 s (72 k-points) on 4 vCPUs (Intel Xeon).", "HSE06 single point with band energies (12 atoms, 72 k-points, bands at 2 k-points): 32 s on 16 vCPUs (Intel Xeon).", "HSE06 single point, 3 runs (cell with vacuum): from 49 s (24 atoms, 8 k-points) to 2.6 min (36 atoms, 10 k-points) on 16 vCPUs (Intel Xeon), summing to 4.5 min.", "Together these used 5.5 vCPU-hours.", "These runs were for 3 cuts of its faces together."]}}